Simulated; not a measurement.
{"formula": "LiSiH6I", "space_group": "P1", "property": "electric field gradients and quadrupole couplings", "method": {"name": "r²SCAN+rVV10", "program": "dft", "known_error": "In our tests on 74 crystals, 83 quadrupole couplings of various elements lay typically 10% from the measured ones, and within 25% four times in five, though small ones can be far off."}, "notes": ["The gradients are for atoms at rest. Vzz is the tensor's principal value of largest size. A coupling is the size of eQVzz/h, for the isotope's tabulated quadrupole moment Q (Stone, IAEA, INDC(NDS)-0833, 2021). A site's number counts its element's sites in the structure's order.", "Spin–orbit coupling is left out, which can move the gradients at and beside I. In our tests it moved some heavy elements' by next to nothing, and Bi's in Bi₂Se₃ by over half.", "Our tests had no ²H.", "The remaining notes are on the crystal's structure and ground state.", "The gap in r²SCAN+rVV10 is typically 20 to 30% too narrow, by our tests.", "With spin–orbit coupling a gap in r²SCAN+rVV10 is usually too narrow, so it needn't be nearer the real one than the gap without."], "caution": "Some of these results are doubtful; see the notes after them.", "values": {"sites": {"Li": {"Vzz_1e21_V_per_m2": 0.13, "asymmetry": 0.09, "isotope": "7Li", "quadrupole_coupling_size_MHz": 0.126, "highest_NQR_line_MHz": 0.063}, "Si": {"Vzz_1e21_V_per_m2": 0.66, "asymmetry": 0.97}, "H1": {"Vzz_1e21_V_per_m2": 3.06, "asymmetry": 0.07, "isotope": "2H", "quadrupole_coupling_size_MHz": 0.211, "highest_NQR_line_MHz": 0.162}, "H2": {"Vzz_1e21_V_per_m2": 1.4, "asymmetry": 0.02, "isotope": "2H", "quadrupole_coupling_size_MHz": 0.097, "highest_NQR_line_MHz": 0.073}, "H3": {"Vzz_1e21_V_per_m2": 1.42, "asymmetry": 0.01, "isotope": "2H", "quadrupole_coupling_size_MHz": 0.098, "highest_NQR_line_MHz": 0.074}, "H4": {"Vzz_1e21_V_per_m2": 1.38, "asymmetry": 0.01, "isotope": "2H", "quadrupole_coupling_size_MHz": 0.095, "highest_NQR_line_MHz": 0.072}, "H5": {"Vzz_1e21_V_per_m2": 1.4, "asymmetry": 0.0, "isotope": "2H", "quadrupole_coupling_size_MHz": 0.097, "highest_NQR_line_MHz": 0.072}, "H6": {"Vzz_1e21_V_per_m2": 3.07, "asymmetry": 0.06, "isotope": "2H", "quadrupole_coupling_size_MHz": 0.212, "highest_NQR_line_MHz": 0.162}, "I": {"Vzz_1e21_V_per_m2": -12.2, "asymmetry": 0.15, "Vzz_axis": "at 83° to its shortest bond (to Li)", "isotope": "127I", "quadrupole_coupling_size_MHz": 203, "highest_NQR_line_MHz": 60.6}}}, "structure": {"cell": {"a": 4.624, "b": 4.59, "c": 8.011, "alpha": 89.42, "beta": 93.99, "gamma": 118.85}, "sites": [["Li", "1a", 0, 0, 0], ["Si", "1a", 0.499, 0.3426, 0.4677], ["H", "1a", 0.0348, 0.947, 0.7421], ["H", "1a", 0.1793, 0.0678, 0.3962], ["H", "1a", 0.4644, 0.6437, 0.4932], ["H", "1a", 0.5841, 0.2441, 0.6338], ["H", "1a", 0.7659, 0.4118, 0.3561], ["H", "1a", 0.8879, 0.9753, 0.7351], ["I", "1a", 0.3457, 0.6682, 0.0403]], "relaxed_in": "r²SCAN+rVV10", "starting_structure": "a calculated one from the Alexandria database"}, "ground_state": {"method": "r²SCAN+rVV10", "program": "dft", "energy_above_hull_meV_per_atom": 24, "magnetic_order": "none"}, "notes_on_the_results": {"notes": ["By Löwdin's projections, I's p orbital along the axis of Vzz holds 1.96 electrons, and the two across it 1.88 each on average. These counts move charge from anions to cations, so they compare only between sites with like neighbours, and to about 0.03 electron. In our tests an imbalance of under 0.2 electron followed the gradient poorly.", "Where the asymmetry is near 1, Vzz's sign and axis say little."]}, "run_times": {"this_property": ["r²SCAN+rVV10 single point with electric field gradients (9 atoms, 256 k-points): 11 s on 16 vCPUs (Intel Xeon).", "r²SCAN+rVV10 single point (9 atoms, 256 k-points): 18 s on 16 vCPUs (Intel Xeon).", "Together these used 7.7 vCPU-minutes."]}}